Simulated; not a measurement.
{"material": "amorphous SiO₂/largely crystalline HfO₂ with an oxide layer of 75% Lu and 25% Ca", "family": "dipole layers between amorphous silica and largely crystalline hafnia", "design": {"dopant": "Ca", "codopant": "Lu", "share": 75}, "added_cations_1e14_per_cm2": {"Ca": 1.81, "Lu": 5.44}, "method": "Learned potentials made this structure. NEP89 quenched the two films, and PET-MAD relaxed them, and then, with every mass set to 25 u, melted the middle of the stack at 5000 K, held it at 3200 K for 4.5 ps, cooled it to 1400 K in 9 ps and then to 100 K, and relaxed it. r²SCAN at 500 eV (PAW, Γ point, dipole correction) then relaxed it for up to 12 steps, towards 0.12 eV/Å. Atoms tagged 0 stayed where the potentials put them, and those tagged 2 moved as one body. The undoped stacks' and crystalline oxides' values were calculated beforehand in the DFT code, with the same PAW files. A threshold shift is the vacuum step of a blank, which is the same stack with a layer of HfO₂, less this stack's.", "check_against_measurements": "This method missed its check: for six elements, differences between mean shifts were 0.32 V off, where 0.25 was allowed and predicting no change gives 0.44. That supports a large change's direction, and not its size. The other quantities are unchecked. No measured shift was compared for Ca. No measured shift was compared for Lu.", "limits": "There is no silicon channel, gate metal or fixed charge, and the layer was put at the interface by hand. The potentials have no explicit long-range electrostatics. PET-MAD's energies favour large dipoles more than r²SCAN's do, so it probably exaggerates differences between layers. The slab's free faces can set its gap. The melt's height is fixed by an assumed volume for each oxide, which the added thickness mostly repeats.", "note": "This is one small glass. Its step scatters from glass to glass by 0.6 to 1.2 V, depending on the layer, so only the mean of many is a prediction. A state's shares are as the DFT code divides it among the atoms, and another division would give other shares.", "zero_of_the_shifts": "The blank only adds HfO₂ to HfO₂, which should shift nothing, yet its vacuum step lies 0.26 ± 0.05 V from that of the stack with no layer, for an unknown cause. So the zero of these shifts is unsure by about that much, and those from the blank were mostly more negative than the measured ones.", "threshold_shift_of_all_cells_V": {"mean": -0.442, "standard_error": 0.078, "cells": 128, "mean_from_the_stack_with_no_layer": -0.178}, "r2SCAN": {"vacuum_step_hafnia_less_silica_eV": -1.572, "slab_gap_eV": 4.307, "highest_filled_state_shares": {"Si": 0.01, "O": 0.92, "Hf": 0.03, "Lu": 0.04, "Ca": 0.0}, "lowest_empty_state_shares": {"Si": 0.0, "O": 0.4, "Hf": 0.6, "Lu": 0.0, "Ca": 0.0}, "threshold_shift_V": 0.2, "largest_force_left_eV_per_angstrom": 0.397, "dopants": {"Ca": {"effective_coordination_number": 6.07, "oxygen_bond_angstrom": 2.398, "share_of_its_oxygens_on_Si": 0.31, "share_of_its_oxygens_on_Hf": 0.77}, "Lu": {"effective_coordination_number": 4.68, "oxygen_bond_angstrom": 2.166, "share_of_its_oxygens_on_Si": 0.56, "share_of_its_oxygens_on_Hf": 0.48}}, "Si_O_Si_bridges": 41, "oxygens_on_one_Si": 15, "O_O_bonds": 0}, "structure_from_the_learned_potentials": {"cell_angstrom": [10.5, 10.5, 28.0], "elements": "Si Si Si O Si O Si O O O O Si Si Si Si O O Si O Si Si O O Si O Si O O Si O O Si O Si O Si Si O Si Si Si O O O O O O O O Si O O O O Si O O O O O O O O O O O O O O O O O O Hf Hf O O O O O O O O O Hf O O O O O O O O Hf O O O Hf O Hf O O Hf O Hf Hf Hf O O O Hf O O Hf Hf O O Hf O O Hf Hf O O O Hf Hf O O Hf Hf O Hf O O O O Hf Hf O O Hf O O O O Lu O Lu O O O Ca Lu Lu O O O Lu O O Lu Ca", "tags": "1011110001110111010111011010011010000100011100000101010010010000010101112111121121112221222121112212112211222222221122221121211112112121121212211111111111111111111", "positions_angstrom": [[2.786, 0.013, 12.95], [4.583, 10.281, 6.002], [4.449, 6.088, 10.679], [0.799, 9.117, 9.466], [9.066, 8.746, 12.928], [8.172, 3.877, 9.975], [7.96, 3.932, 8.388], [3.571, 0.845, 5.244], [2.392, 4.998, 7.506], [5.806, 2.103, 11.177], [5.738, 6.867, 9.514], [2.995, 8.4, 15.283], [2.43, 1.911, 5.761], [5.769, 0.622, 11.906], [4.792, 3.056, 10.35], [2.904, 0.493, 9.586], [4.439, 0.126, 7.605], [3.096, 3.962, 12.424], [9.932, 1.533, 7.26], [8.585, 3.808, 11.54], [9.571, 0.876, 11.073], [5.259, 6.991, 11.825], [4.771, 2.489, 8.783], [1.654, 10.241, 10.301], [5.177, 4.615, 10.402], [3.667, 1.329, 8.406], [3.237, 6.436, 9.558], [2.744, 3.464, 5.333], [8.448, 7.494, 6.559], [3.473, 8.619, 16.826], [2.188, 9.597, 11.722], [3.612, 7.319, 6.289], [3.215, 5.518, 11.829], [7.721, 10.218, 5.82], [0.664, 5.128, 5.64], [2.115, 6.365, 8.338], [6.062, 6.389, 8.028], [9.273, 2.28, 11.838], [2.249, 4.91, 5.881], [8.604, 1.15, 8.114], [9.87, 1.815, 5.656], [3.339, 2.994, 11.105], [9.091, 7.804, 10.374], [9.764, 4.855, 11.762], [9.361, 3.34, 5.319], [0.924, 1.578, 5.192], [7.606, 2.42, 7.929], [9.434, 7.773, 7.837], [8.337, 8.736, 5.518], [10.209, 7.874, 9.249], [4.711, 6.505, 7.167], [6.118, 9.969, 10.871], [7.852, 10.403, 7.433], [9.288, 10.078, 12.01], [9.651, 4.77, 6.063], [9.295, 4.494, 7.635], [0.733, 6.535, 9.253], [6.132, 10.405, 5.475], [3.072, 6.178, 5.233], [10.311, 7.634, 12.976], [4.128, 8.732, 5.703], [7.008, 7.414, 7.253], [8.808, 6.131, 5.728], [6.715, 4.896, 8.017], [2.352, 7.602, 7.299], [7.643, 7.982, 12.756], [8.712, 0.802, 5.077], [4.273, 0.495, 12.554], [2.51, 1.845, 7.388], [8.785, 0.778, 9.667], [7.42, 4.026, 12.595], [0.633, 0.929, 10.697], [8.742, 1.918, 22.85], [3.597, 7.273, 18.688], [8.494, 0.102, 18.728], [1.38, 8.163, 15.496], [7.047, 3.551, 17.206], [8.712, 3.669, 20.895], [9.62, 3.543, 17.206], [3.753, 7.272, 14.483], [1.057, 8.904, 22.923], [2.278, 8.754, 19.123], [5.296, 7.103, 17.389], [2.444, 5.785, 18.008], [4.866, 5.406, 21.379], [8.745, 8.91, 22.859], [8.709, 0.157, 20.903], [1.537, 3.341, 18.313], [5.986, 3.66, 21.083], [3.496, 1.911, 22.862], [8.715, 7.168, 20.894], [0.18, 5.495, 15.079], [0.742, 7.163, 21.094], [3.332, 3.84, 18.785], [4.379, 1.967, 19.186], [9.896, 5.398, 19.216], [3.498, 8.901, 22.85], [7.456, 7.159, 22.476], [6.816, 0.685, 13.135], [10.122, 5.414, 21.381], [6.25, 8.942, 15.233], [8.978, 1.737, 14.74], [7.45, 3.664, 22.476], [3.463, 7.14, 20.902], [8.684, 7.173, 18.807], [3.36, 10.47, 18.817], [10.122, 8.909, 21.392], [3.456, 0.163, 20.905], [3.457, 3.651, 20.896], [3.496, 5.397, 22.856], [10.122, 1.912, 21.388], [1.055, 1.912, 22.918], [1.052, 5.412, 22.914], [7.453, 0.161, 22.484], [5.768, 9.09, 17.144], [9.81, 7.169, 17.089], [0.734, 3.662, 21.097], [2.207, 0.158, 22.493], [6.306, 8.907, 22.907], [0.735, 0.159, 21.11], [8.429, 3.632, 18.763], [5.868, 5.204, 17.212], [6.301, 5.41, 22.905], [1.54, 4.07, 12.851], [8.742, 5.418, 22.846], [10.193, 7.327, 15.09], [7.6, 0.413, 14.948], [9.748, 0.212, 17.198], [5.957, 1.824, 15.398], [2.205, 7.154, 22.486], [0.383, 1.904, 17.35], [4.463, 3.6, 17.106], [4.865, 1.911, 21.385], [9.788, 8.933, 19.307], [6.303, 1.917, 22.908], [9.818, 1.875, 19.25], [4.828, 9.004, 19.214], [4.874, 8.905, 21.383], [5.884, 1.917, 17.529], [5.981, 0.161, 21.099], [1.292, 2.578, 15.693], [2.206, 3.658, 22.484], [5.988, 7.156, 21.085], [4.673, 5.384, 19.232], [7.152, 0.282, 17.038], [4.112, 3.534, 13.611], [0.262, 2.596, 13.891], [9.032, 9.187, 14.52], [6.939, 8.107, 10.769], [1.907, 0.61, 17.671], [7.422, 8.703, 18.365], [6.182, 5.432, 15.199], [3.367, 1.739, 15.288], [0.532, 5.117, 17.278], [0.892, 5.969, 11.95], [1.846, 1.245, 13.359], [7.422, 5.595, 18.515], [4.595, 0.33, 17.2], [5.775, 7.222, 13.969], [7.274, 1.837, 19.038], [3.044, 9.811, 14.426], [6.172, 3.535, 14.143], [0.767, 9.095, 17.585]]}, "structure_after_r2SCAN": {"cell_angstrom": [10.5, 10.5, 28.0], "elements": "Si Si Si O Si O Si O O O O Si Si Si Si O O Si O Si Si O O Si O Si O O Si O O Si O Si O Si Si O Si Si Si O O O O O O O O Si O O O O Si O O O O O O O O O O O O O O O O O O Hf Hf O O O O O O O O O Hf O O O O O O O O Hf O O O Hf O Hf O O Hf O Hf Hf Hf O O O Hf O O Hf Hf O O Hf O O Hf Hf O O O Hf Hf O O Hf Hf O Hf O O O O Hf Hf O O Hf O O O O Lu O Lu O O O Ca Lu Lu O O O Lu O O Lu Ca", "tags": "1011110001110111010111011010011010000100011100000101010010010000010101112111121121112221222121112212112211222222221122221121211112112121121212211111111111111111111", "positions_angstrom": [[2.994, 0.027, 12.816], [4.583, 10.281, 6.002], [4.442, 6.152, 10.661], [0.814, 9.109, 9.469], [9.029, 8.859, 12.858], [8.275, 3.968, 9.966], [7.96, 3.932, 8.388], [3.571, 0.845, 5.244], [2.392, 4.998, 7.506], [5.974, 2.223, 11.068], [5.723, 6.902, 9.496], [3.134, 8.616, 15.247], [2.43, 1.911, 5.761], [5.916, 0.724, 11.728], [4.855, 3.113, 10.312], [2.929, 0.48, 9.58], [4.439, 0.126, 7.605], [3.259, 3.977, 12.428], [9.932, 1.533, 7.26], [8.733, 3.898, 11.515], [9.636, 0.93, 11.016], [5.229, 7.108, 11.793], [4.771, 2.489, 8.783], [1.696, 10.207, 10.288], [5.187, 4.683, 10.386], [3.667, 1.329, 8.406], [3.226, 6.463, 9.565], [2.744, 3.464, 5.333], [8.448, 7.494, 6.559], [3.597, 8.868, 16.785], [2.296, 9.561, 11.69], [3.612, 7.319, 6.289], [3.256, 5.545, 11.869], [7.721, 10.218, 5.82], [0.664, 5.128, 5.64], [2.115, 6.365, 8.338], [6.062, 6.389, 8.028], [9.361, 2.341, 11.771], [2.249, 4.91, 5.881], [8.604, 1.15, 8.114], [9.87, 1.815, 5.656], [3.433, 3.004, 11.12], [9.094, 7.866, 10.356], [9.974, 4.847, 11.847], [9.361, 3.34, 5.319], [0.924, 1.578, 5.192], [7.606, 2.42, 7.929], [9.434, 7.773, 7.837], [8.337, 8.736, 5.518], [10.232, 7.851, 9.242], [4.711, 6.505, 7.167], [6.265, 10.085, 10.68], [7.852, 10.403, 7.433], [9.328, 10.182, 11.987], [9.651, 4.77, 6.063], [9.295, 4.494, 7.635], [0.709, 6.527, 9.139], [6.132, 10.405, 5.475], [3.072, 6.178, 5.233], [10.286, 7.804, 12.95], [4.128, 8.732, 5.703], [7.008, 7.414, 7.253], [8.808, 6.131, 5.728], [6.715, 4.896, 8.017], [2.352, 7.602, 7.299], [7.604, 8.123, 12.694], [8.712, 0.802, 5.077], [4.398, 0.574, 12.291], [2.51, 1.845, 7.388], [8.834, 0.8, 9.648], [7.561, 4.153, 12.558], [0.709, 0.925, 10.705], [8.93, 2.206, 22.755], [3.769, 7.55, 18.624], [8.668, 0.363, 18.629], [1.493, 8.664, 15.387], [7.223, 3.817, 17.062], [8.9, 3.957, 20.8], [9.809, 3.847, 17.065], [3.742, 7.346, 14.527], [1.245, 9.192, 22.828], [2.474, 9.046, 19.093], [5.459, 7.373, 17.33], [2.612, 6.077, 17.956], [5.054, 5.694, 21.285], [8.933, 9.199, 22.764], [8.897, 0.446, 20.808], [1.738, 3.643, 18.118], [6.174, 3.948, 20.988], [3.684, 2.199, 22.767], [8.903, 7.457, 20.799], [0.57, 5.972, 14.862], [0.93, 7.451, 20.999], [3.513, 4.119, 18.688], [4.571, 2.252, 19.098], [10.091, 5.669, 19.114], [3.685, 9.19, 22.755], [7.644, 7.448, 22.381], [6.909, 0.729, 13.0], [10.31, 5.703, 21.286], [6.307, 9.164, 15.171], [9.03, 1.862, 14.646], [7.638, 3.952, 22.381], [3.651, 7.428, 20.807], [8.868, 7.434, 18.732], [3.539, 10.761, 18.745], [10.31, 9.198, 21.298], [3.644, 0.451, 20.81], [3.645, 3.939, 20.801], [3.683, 5.686, 22.761], [10.31, 2.2, 21.293], [1.243, 2.201, 22.823], [1.24, 5.7, 22.819], [7.641, 0.45, 22.389], [5.926, 9.35, 17.096], [10.002, 7.416, 17.014], [0.922, 3.95, 21.002], [2.395, 0.446, 22.398], [6.494, 9.196, 22.812], [0.923, 0.448, 21.015], [8.628, 3.909, 18.641], [6.036, 5.483, 17.145], [6.489, 5.699, 22.81], [1.759, 3.962, 13.029], [8.93, 5.707, 22.752], [10.335, 7.759, 15.051], [7.612, 0.582, 14.834], [9.926, 0.462, 17.125], [6.082, 2.006, 15.305], [2.393, 7.442, 22.392], [0.554, 2.169, 17.245], [4.651, 3.882, 17.027], [5.053, 2.2, 21.29], [9.963, 9.204, 19.221], [6.491, 2.205, 22.814], [9.998, 2.183, 19.146], [5.017, 9.293, 19.125], [5.061, 9.194, 21.288], [6.058, 2.182, 17.437], [6.169, 0.449, 21.004], [1.4, 2.639, 15.526], [2.394, 3.946, 22.389], [6.176, 7.444, 20.99], [4.86, 5.652, 19.14], [7.3, 0.515, 16.977], [4.342, 3.612, 13.574], [0.38, 2.444, 13.719], [9.023, 9.342, 14.456], [6.968, 8.174, 10.66], [2.061, 0.895, 17.655], [7.61, 8.947, 18.275], [6.32, 5.723, 15.135], [3.529, 1.871, 15.16], [0.736, 5.414, 17.15], [1.019, 5.941, 12.598], [2.01, 1.19, 13.292], [7.61, 5.857, 18.416], [4.747, 0.599, 17.113], [5.78, 7.434, 13.907], [7.462, 2.126, 18.927], [3.441, 9.913, 14.288], [6.381, 3.782, 14.171], [0.972, 9.377, 17.567]]}, "run_times": ["melt and quench of 2 cells with the learned potential PET-MAD, 64 runs (163 atoms): 2,431 to 6,362 s each on 4 vCPUs (AMD EPYC, Intel Xeon).", "r²SCAN relaxation, 128 runs (163 atoms): 152 to 1,458 s each on 16 vCPUs (AMD EPYC, Intel Xeon).", "HSE06 single point, 4 runs (163 atoms): 861 to 1,273 s each on 16 vCPUs (AMD EPYC, Intel Xeon)."]}